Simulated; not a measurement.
{"series": "A free film of a compound in the phase tetragonal (P4₂/nmc) with (100) faces, 8 layers of cations thick, at its crystal's own lattice, with 1 × (O replaced by NH) on each face of the cell", "what_changes": "the compound", "about": "These values are gathered from the members' own records, and the series may have further members that aren't given here. A pair of members is compared in the methods that have both. The methods disagree on it if two put it in opposite orders, each by more than any stated margin, and it's otherwise too close to tell if one is within that margin. Signs are counted likewise. A percentage is null where the mean size is within the margin. Agreement between methods doesn't show that they're right.", "quantities": [{"quantity": "the mean surface energy of its two faces, against free NH3 and H2O at 0 K, in J/m²", "methods_and_checks": ["Single points, in VASP unless another code is named, on r²SCAN+rVV10 structures that the learned potential PET-MAD searched, at 0 K with static nuclei. One-shot HSE06 is HSE06's energy and levels on r²SCAN+rVV10's orbitals, without self-consistency. It hasn't been checked against measurements. A search with twice the effort, from another seed, found a lower form, by over 0.02 J/m², in 3 of 34 films with an ending or moved ions that keep their phase. The largest gain was 0.09 J/m², or 8% of their mean surface energy. The records give the forms so found, but a film with no such start may have missed as much."], "members": [{"member": "HfO2", "note": "A film that we count as having left this phase is 0.15 J/m² lower in r²SCAN+rVV10. Any faces with which it leaves its phase are passed over, so its faces needn't be those that it has at other thicknesses.", "r²SCAN+rVV10": 2.312, "r²SCAN": 2.063, "PBEsol": 1.869, "LDA": 2.14, "one-shot HSE06": 1.871, "HSE06": 1.867}, {"member": "ZrO2", "note": "A film that we count as having left this phase is 0.10 J/m² lower in r²SCAN+rVV10.", "r²SCAN+rVV10": 2.199, "r²SCAN": 1.971, "PBEsol": 1.803, "LDA": 2.07, "one-shot HSE06": 1.819, "HSE06": 1.818}, {"member": "Hf0.5Zr0.5O2", "note": "A film that we count as having left this phase is 0.11 J/m² lower in r²SCAN+rVV10. Any faces with which it leaves its phase are passed over, so its faces needn't be those that it has at other thicknesses. The bare film that its change counts from is only metastable, 0.30 J/m² over one that has left the phase, in r²SCAN+rVV10.", "r²SCAN+rVV10": 2.228, "r²SCAN": 1.989, "PBEsol": 1.816, "LDA": 2.088, "one-shot HSE06": 1.824, "HSE06": 1.822}], "agreement": {"margin": 0.02, "all methods": {"on_each_member's_sign": {"agree": 3, "disagree": 0}, "on_each_pair's_order": {"agree": 2, "disagree": 0, "too_close_to_tell": 1}}, "r²SCAN against r²SCAN+rVV10": {"on_each_member's_sign": {"agree": 3, "disagree": 0}, "on_each_pair's_order": {"agree": 2, "disagree": 0, "too_close_to_tell": 1}, "mean_difference": -0.239, "mean_absolute_difference_as_percent_of_the_mean_size": 10.6, "mean_absolute_difference_in_changes_between_members_as_percent_of_their_mean_size": 18.6}, "PBEsol against r²SCAN+rVV10": {"on_each_member's_sign": {"agree": 3, "disagree": 0}, "on_each_pair's_order": {"agree": 2, "disagree": 0, "too_close_to_tell": 1}, "mean_difference": -0.417, "mean_absolute_difference_as_percent_of_the_mean_size": 18.6, "mean_absolute_difference_in_changes_between_members_as_percent_of_their_mean_size": 41.6}, "LDA against r²SCAN+rVV10": {"on_each_member's_sign": {"agree": 3, "disagree": 0}, "on_each_pair's_order": {"agree": 2, "disagree": 0, "too_close_to_tell": 1}, "mean_difference": -0.147, "mean_absolute_difference_as_percent_of_the_mean_size": 6.5, "mean_absolute_difference_in_changes_between_members_as_percent_of_their_mean_size": 38.1}, "one-shot HSE06 against r²SCAN+rVV10": {"on_each_member's_sign": {"agree": 3, "disagree": 0}, "on_each_pair's_order": {"agree": 2, "disagree": 0, "too_close_to_tell": 1}, "mean_difference": -0.408, "mean_absolute_difference_as_percent_of_the_mean_size": 18.2, "mean_absolute_difference_in_changes_between_members_as_percent_of_their_mean_size": 54.0}, "HSE06 against r²SCAN+rVV10": {"on_each_member's_sign": {"agree": 3, "disagree": 0}, "on_each_pair's_order": {"agree": 2, "disagree": 0, "too_close_to_tell": 1}, "mean_difference": -0.411, "mean_absolute_difference_as_percent_of_the_mean_size": 18.3, "mean_absolute_difference_in_changes_between_members_as_percent_of_their_mean_size": 56.6}}}, {"quantity": "the film's energy over the compound's usual crystal, against free NH3 and H2O at 0 K, in meV per cation", "methods_and_checks": ["Single points, in VASP unless another code is named, on r²SCAN+rVV10 structures that the learned potential PET-MAD searched, at 0 K with static nuclei. One-shot HSE06 is HSE06's energy and levels on r²SCAN+rVV10's orbitals, without self-consistency. It hasn't been checked against measurements. A search with twice the effort, from another seed, found a lower form, by over 0.02 J/m², in 3 of 34 films with an ending or moved ions that keep their phase. The largest gain was 0.09 J/m², or 8% of their mean surface energy. The records give the forms so found, but a film with no such start may have missed as much."], "members": [{"member": "HfO2", "note": "A film that we count as having left this phase is 0.15 J/m² lower in r²SCAN+rVV10. Any faces with which it leaves its phase are passed over, so its faces needn't be those that it has at other thicknesses.", "r²SCAN+rVV10": 791.2, "r²SCAN": 739.5, "PBEsol": 671.2, "LDA": 728.4, "one-shot HSE06": 692.3, "HSE06": 690.3}, {"member": "ZrO2", "note": "A film that we count as having left this phase is 0.10 J/m² lower in r²SCAN+rVV10.", "r²SCAN+rVV10": 702.6, "r²SCAN": 655.1, "PBEsol": 604.9, "LDA": 658.8, "one-shot HSE06": 627.6, "HSE06": 626.0}, {"member": "Hf0.5Zr0.5O2", "note": "A film that we count as having left this phase is 0.11 J/m² lower in r²SCAN+rVV10. Any faces with which it leaves its phase are passed over, so its faces needn't be those that it has at other thicknesses. The bare film that its change counts from is only metastable, 0.30 J/m² over one that has left the phase, in r²SCAN+rVV10.", "r²SCAN+rVV10": 739.2, "r²SCAN": 689.4, "PBEsol": 632.2, "LDA": 688.9, "one-shot HSE06": 653.4, "HSE06": 651.6}], "agreement": {"margin": 3.0, "all methods": {"on_each_member's_sign": {"agree": 3, "disagree": 0}, "on_each_pair's_order": {"agree": 3, "disagree": 0}}, "r²SCAN against r²SCAN+rVV10": {"on_each_member's_sign": {"agree": 3, "disagree": 0}, "on_each_pair's_order": {"agree": 3, "disagree": 0}, "mean_difference": -49.7, "mean_absolute_difference_as_percent_of_the_mean_size": 6.7, "mean_absolute_difference_in_changes_between_members_as_percent_of_their_mean_size": 4.7}, "PBEsol against r²SCAN+rVV10": {"on_each_member's_sign": {"agree": 3, "disagree": 0}, "on_each_pair's_order": {"agree": 3, "disagree": 0}, "mean_difference": -108.0, "mean_absolute_difference_as_percent_of_the_mean_size": 14.5, "mean_absolute_difference_in_changes_between_members_as_percent_of_their_mean_size": 25.2}, "LDA against r²SCAN+rVV10": {"on_each_member's_sign": {"agree": 3, "disagree": 0}, "on_each_pair's_order": {"agree": 3, "disagree": 0}, "mean_difference": -52.3, "mean_absolute_difference_as_percent_of_the_mean_size": 7.0, "mean_absolute_difference_in_changes_between_members_as_percent_of_their_mean_size": 21.4}, "one-shot HSE06 against r²SCAN+rVV10": {"on_each_member's_sign": {"agree": 3, "disagree": 0}, "on_each_pair's_order": {"agree": 3, "disagree": 0}, "mean_difference": -86.6, "mean_absolute_difference_as_percent_of_the_mean_size": 11.6, "mean_absolute_difference_in_changes_between_members_as_percent_of_their_mean_size": 27.0}, "HSE06 against r²SCAN+rVV10": {"on_each_member's_sign": {"agree": 3, "disagree": 0}, "on_each_pair's_order": {"agree": 3, "disagree": 0}, "mean_difference": -88.4, "mean_absolute_difference_as_percent_of_the_mean_size": 11.9, "mean_absolute_difference_in_changes_between_members_as_percent_of_their_mean_size": 27.4}}}, {"quantity": "the film's gap, in eV", "methods_and_checks": ["Single points, in VASP unless another code is named, on r²SCAN+rVV10 structures that the learned potential PET-MAD searched, at 0 K with static nuclei. One-shot HSE06 is HSE06's energy and levels on r²SCAN+rVV10's orbitals, without self-consistency. The crystals' ionisation energies in HSE06, one-shot or self-consistent, against 9 from photoemission on oxides and GaN: 7% off on average (our mark is 10%), and 3 are too large in size; the changes between them are 71% off (mark 50%), and 24 of 27 go the right way. This missed our marks. A search with twice the effort, from another seed, found a lower form, by over 0.02 J/m², in 3 of 34 films with an ending or moved ions that keep their phase. The largest gain was 0.09 J/m², or 8% of their mean surface energy. The records give the forms so found, but a film with no such start may have missed as much. With hydrogen on the faces, the levels depend on which of several nearly tied arrangements is lowest. In 33 of our first 94 watered films with several forms, those within 0.1 eV of each other differed by over 0.5 eV in the vacuum's step, and by up to 1.9 eV, or 30% of an ionisation energy. One-shot gaps are wider than self-consistent ones by 10% in TiO2, 32% in CeO2, and within 5% of them in our other compounds that had both."], "members": [{"member": "HfO2", "note": "A film that we count as having left this phase is 0.15 J/m² lower in r²SCAN+rVV10. Any faces with which it leaves its phase are passed over, so its faces needn't be those that it has at other thicknesses.", "r²SCAN+rVV10": 4.34, "one-shot HSE06": 5.4, "HSE06": 5.19}, {"member": "ZrO2", "note": "A film that we count as having left this phase is 0.10 J/m² lower in r²SCAN+rVV10.", "r²SCAN+rVV10": 3.89, "one-shot HSE06": 5.01, "HSE06": 4.92}, {"member": "Hf0.5Zr0.5O2", "note": "A film that we count as having left this phase is 0.11 J/m² lower in r²SCAN+rVV10. Any faces with which it leaves its phase are passed over, so its faces needn't be those that it has at other thicknesses. The bare film that its change counts from is only metastable, 0.30 J/m² over one that has left the phase, in r²SCAN+rVV10.", "r²SCAN+rVV10": 3.96, "one-shot HSE06": 5.08, "HSE06": 4.95}], "agreement": {"margin": 0.05, "all methods": {"on_each_member's_sign": {"agree": 3, "disagree": 0}, "on_each_pair's_order": {"agree": 2, "disagree": 0, "too_close_to_tell": 1}}, "one-shot HSE06 against r²SCAN+rVV10": {"on_each_member's_sign": {"agree": 3, "disagree": 0}, "on_each_pair's_order": {"agree": 3, "disagree": 0}, "mean_difference": 1.1, "mean_absolute_difference_as_percent_of_the_mean_size": 27.1, "mean_absolute_difference_in_changes_between_members_as_percent_of_their_mean_size": 13.3}, "HSE06 against r²SCAN+rVV10": {"on_each_member's_sign": {"agree": 3, "disagree": 0}, "on_each_pair's_order": {"agree": 2, "disagree": 0, "too_close_to_tell": 1}, "mean_difference": 0.957, "mean_absolute_difference_as_percent_of_the_mean_size": 23.5, "mean_absolute_difference_in_changes_between_members_as_percent_of_their_mean_size": 40.0}}}, {"quantity": "the crystal's ionisation energy through the film's faces, as their mean, in eV", "methods_and_checks": ["Single points, in VASP unless another code is named, on r²SCAN+rVV10 structures that the learned potential PET-MAD searched, at 0 K with static nuclei. One-shot HSE06 is HSE06's energy and levels on r²SCAN+rVV10's orbitals, without self-consistency. The crystals' ionisation energies in HSE06, one-shot or self-consistent, against 9 from photoemission on oxides and GaN: 7% off on average (our mark is 10%), and 3 are too large in size; the changes between them are 71% off (mark 50%), and 24 of 27 go the right way. This missed our marks. A search with twice the effort, from another seed, found a lower form, by over 0.02 J/m², in 3 of 34 films with an ending or moved ions that keep their phase. The largest gain was 0.09 J/m², or 8% of their mean surface energy. The records give the forms so found, but a film with no such start may have missed as much. With hydrogen on the faces, the levels depend on which of several nearly tied arrangements is lowest. In 33 of our first 94 watered films with several forms, those within 0.1 eV of each other differed by over 0.5 eV in the vacuum's step, and by up to 1.9 eV, or 30% of an ionisation energy. One-shot gaps are wider than self-consistent ones by 10% in TiO2, 32% in CeO2, and within 5% of them in our other compounds that had both."], "members": [{"member": "HfO2", "note": "A film that we count as having left this phase is 0.15 J/m² lower in r²SCAN+rVV10. Any faces with which it leaves its phase are passed over, so its faces needn't be those that it has at other thicknesses.", "r²SCAN+rVV10": 6.4, "one-shot HSE06": 7.11, "HSE06": 7.03}, {"member": "ZrO2", "note": "A film that we count as having left this phase is 0.10 J/m² lower in r²SCAN+rVV10.", "r²SCAN+rVV10": 6.51, "one-shot HSE06": 7.22, "HSE06": 7.12}, {"member": "Hf0.5Zr0.5O2", "note": "A film that we count as having left this phase is 0.11 J/m² lower in r²SCAN+rVV10. Any faces with which it leaves its phase are passed over, so its faces needn't be those that it has at other thicknesses. The bare film that its change counts from is only metastable, 0.30 J/m² over one that has left the phase, in r²SCAN+rVV10.", "r²SCAN+rVV10": 6.52, "one-shot HSE06": 7.22, "HSE06": 7.13}], "agreement": {"margin": 0.05, "all methods": {"on_each_member's_sign": {"agree": 3, "disagree": 0}, "on_each_pair's_order": {"agree": 2, "disagree": 0, "too_close_to_tell": 1}}, "one-shot HSE06 against r²SCAN+rVV10": {"on_each_member's_sign": {"agree": 3, "disagree": 0}, "on_each_pair's_order": {"agree": 2, "disagree": 0, "too_close_to_tell": 1}, "mean_difference": 0.707, "mean_absolute_difference_as_percent_of_the_mean_size": 10.9, "mean_absolute_difference_in_changes_between_members_as_percent_of_their_mean_size": 8.3}, "HSE06 against r²SCAN+rVV10": {"on_each_member's_sign": {"agree": 3, "disagree": 0}, "on_each_pair's_order": {"agree": 2, "disagree": 0, "too_close_to_tell": 1}, "mean_difference": 0.617, "mean_absolute_difference_as_percent_of_the_mean_size": 9.5, "mean_absolute_difference_in_changes_between_members_as_percent_of_their_mean_size": 16.7}}}, {"quantity": "the mean surface stress, in N/m", "methods_and_checks": ["Single points, in VASP unless another code is named, on r²SCAN+rVV10 structures that the learned potential PET-MAD searched, at 0 K with static nuclei. One-shot HSE06 is HSE06's energy and levels on r²SCAN+rVV10's orbitals, without self-consistency. It hasn't been checked against measurements. A search with twice the effort, from another seed, found a lower form, by over 0.02 J/m², in 3 of 34 films with an ending or moved ions that keep their phase. The largest gain was 0.09 J/m², or 8% of their mean surface energy. The records give the forms so found, but a film with no such start may have missed as much."], "members": [{"member": "HfO2", "note": "A film that we count as having left this phase is 0.15 J/m² lower in r²SCAN+rVV10. Any faces with which it leaves its phase are passed over, so its faces needn't be those that it has at other thicknesses.", "r²SCAN+rVV10": 4.47}, {"member": "ZrO2", "note": "A film that we count as having left this phase is 0.10 J/m² lower in r²SCAN+rVV10.", "r²SCAN+rVV10": 4.39}, {"member": "Hf0.5Zr0.5O2", "note": "A film that we count as having left this phase is 0.11 J/m² lower in r²SCAN+rVV10. Any faces with which it leaves its phase are passed over, so its faces needn't be those that it has at other thicknesses. The bare film that its change counts from is only metastable, 0.30 J/m² over one that has left the phase, in r²SCAN+rVV10.", "r²SCAN+rVV10": 4.83}]}]}